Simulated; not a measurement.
{"formula": "Cu2MnSbS4", "space_group": "I-42m", "property": "relaxed structure and formation energy", "method": {"name": "r²SCAN", "program": "dft", "known_error": "On magnetic metals in our tests, it missed measured formation enthalpies by 0.08 eV per atom and volumes by 2% on average. Its competing phases and elements may have used any of our builds. Put on one zero, their energies agreed within 0.13 meV per atom in nine of ten, but about one magnetic run in fifty ended in another state."}, "notes": ["A learned potential took the relaxation's first steps, and DFT finished it. No distortion of lower symmetry was looked for, except any that an order of spins or orbitals brings, so the crystal may be unstable against one.", "The values with spin–orbit coupling rest on a further run, with no atom moved and the spins started along c. All the others leave it out.", "The hull is built from a list of measured and predicted phases of these elements, in the same method. Most of those were relaxed by a learned potential and then loosely by DFT, which in a few left the potential's cell as it was.", "In our tests the cohesive energies of 22 transition metals missed by 0.4 eV per atom on average, and a compound carries its elements' errors in proportion.", "The states at the Fermi level are averaged over about 0.1 eV.", "Our list of phases has no other structure of this formula, so none was compared.", "Without a U, r²SCAN can turn an insulating sulfide or selenide with moments into a metal, as r²SCAN did GaV₄S₈ in our tests, though most such metals had no gap in HSE06 either.", "r²SCAN can give a metal moments that are too large, or that the real one lacks, and can choose the wrong order."], "structure": {"cell": {"a": 5.542, "c": 10.817}, "sites": [["Cu", "4d", 0, 0.5, 0.25], ["Mn", "2a", 0, 0, 0], ["Sb", "2b", 0, 0, 0.5], ["S", "8i", 0.2349, 0.2349, 0.1385]], "relaxed_in": "r²SCAN", "before_relaxation": {"source": "a calculated one from the Alexandria database", "space_group": "I-42m", "cell": {"a": 5.565, "c": 10.816}, "sites": [["Cu", "4d", 0, 0.5, 0.25], ["Mn", "2a", 0, 0, 0], ["Sb", "2b", 0, 0, 0.5], ["S", "8i", 0.2293, 0.2293, 0.1373]]}}, "values": {"formation_energy_eV_per_atom": -0.444, "energy_above_hull_meV_per_atom": 94, "cohesive_energy_eV_per_atom": 3.62, "band_gap_eV": 0.0, "states_at_fermi_level_per_eV_per_atom": 0.23, "unenhanced_sommerfeld_coefficient_mJ_per_K2_per_mol_of_atoms": 0.54, "density_g_per_cm3": 4.32, "volume_Å3_per_atom": 20.77, "magnetic_order": "ferromagnetic", "kind_of_order_is_decided_in_this_method": true, "net_moment_μB_per_formula_unit": 4.12, "formation_energy_with_spin_orbit_eV_per_atom": -0.441, "band_gap_with_spin_orbit_eV": 0.0, "states_at_fermi_level_with_spin_orbit_per_eV_per_atom": 0.23, "dimensions_of_bonding": 3, "is_polar": false, "nearest_neighbours_Å": {"Cu–S": 2.3, "Mn–S": 2.37, "Sb–S": 2.56}, "neighbours": {"Cu": "4 S at 2.30 Å [CuS₄ tetrahedron, angles 106 to 117°]", "Mn": "4 S at 2.37 Å [MnS₄ tetrahedron, angles 102 to 113°]", "Sb": "4 S at 2.56 Å [SbS₄ tetrahedron]", "S": "2 Cu at 2.30 Å, 1 Mn at 2.37 Å and 1 Sb at 2.56 Å"}, "shortest_distances_of_other_pairs_Å": {"Cu–Mn": 3.87, "Cu–Sb": 3.87, "Cu–Cu": 3.92, "Mn–Sb": 3.92}, "lowest_mixture_of_other_formulas": [{"formula": "Cu9Sb4S12", "space_group": "R3", "share_of_atoms": 0.651, "formation_energy_eV_per_atom": -0.347, "structure_is_by_analogy": true}, {"formula": "MnS", "space_group": "F-43m", "share_of_atoms": 0.188, "formation_energy_eV_per_atom": -1.12, "structure_is_from": "the Materials Project"}, {"formula": "CuMn2S4", "space_group": "Fd-3m", "share_of_atoms": 0.109, "formation_energy_eV_per_atom": -0.788, "structure_is_by_analogy": true}, {"formula": "Sb2S3", "space_group": "Pnma", "share_of_atoms": 0.052, "formation_energy_eV_per_atom": -0.304, "structure_is_from": "the Materials Project"}], "energy_above_that_mixture_meV_per_atom": 94}, "notes_on_the_results": {"notes": ["Through its 4 S, Cu shares corners with 4 Cu (Cu–S–Cu 117°), 4 Mn and 4 Sb. Through its 4 S, Mn shares corners with 8 Cu and 4 Sb. Through its 4 S, Sb shares corners with 8 Cu and 4 Mn.", "The formation energy is relative to fcc Cu, antiferromagnetic δ-Mn (lower in r²SCAN than its usual form), rhombohedral Sb and orthorhombic S₈.", "The MnS in the mixture lies 45 meV per atom below its usual form, which is in space group Fm-3m (COD 9008675).", "It has no gap, as the valence and conduction bands overlap, by at least 0.49 eV.", "With spin–orbit coupling it has no gap, as the valence and conduction bands, of both spins together, overlap by at least 0.47 eV. Without it there is none, as they overlap by at least 0.49 eV. The two overlaps come from different k-points, so a change in them needn't all be the coupling's."]}, "run_times": {"relaxation_and_ground_state": ["The learned potential PET-OMat, first guess at the structure, which DFT may not use (8 atoms): 7 s on 4 vCPUs (AMD EPYC).", "r²SCAN single point, 5 runs (spin-polarised): from 17 s (8 atoms, 75 k-points) to 71 s (8 atoms, 600 k-points) on 4 vCPUs, summing to 3.2 min.", "r²SCAN single point, 6 runs (spin-polarised): from 16 s (8 atoms, 784 k-points) to 83 s (32 atoms, 196 k-points) on 16 vCPUs (AMD EPYC), summing to 3.4 min.", "r²SCAN relaxation, 3 runs (spin-polarised): from 16 s (8 atoms, 245 k-points, 5 steps) to 43 s (32 atoms, 64 k-points, 5 steps) on 16 vCPUs (AMD EPYC), summing to 82 s.", "r²SCAN single point with band energies, 5 runs (8 atoms, 784 k-points, spin-polarised): from 15 s (bands at 8 k-points) to 46 s (bands at 401 k-points) on 16 vCPUs, summing to 2.2 min.", "r²SCAN single point with density of states (8 atoms, 147 k-points, 1,176-point k-mesh for the density of states, spin-polarised): 16 s on 16 vCPUs (AMD EPYC).", "r²SCAN+SOC single point with density of states (8 atoms, 147 k-points, 1,176-point k-mesh for the density of states): 25 s on 16 vCPUs (AMD EPYC).", "r²SCAN+SOC single point with band energies (8 atoms, 147 k-points, bands at 19 k-points): 15 s on 16 vCPUs (AMD EPYC).", "Together these used 2.3 vCPU-hours."]}}